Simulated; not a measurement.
{"material": "amorphous Sb₂₉Te₇₁", "family": "infrared chalcogenide glasses", "design": {"base": "Te", "second": "Sb", "second_percent": 29, "third": null, "third_percent": 0, "fourth": null, "fourth_percent": 0}, "nominal_atomic_percent": {"Sb": 29.0, "Te": 71.0}, "method": "One cell of this glass, which learned potentials quenched from the melt and DFT then relaxed. One cell's values scatter about the glass's. The melts were cooled under a load, which was chosen to bring six trial glasses near their measured densities. So fast a quench leaves more disorder than a real glass has, and the composition may really crystallise or unmix. VASP then calculated the cells in r²SCAN+rVV10 at one k-point, without spin. A learned potential proposes how the ions follow a strain or a field, and directions in which it slides are pinned. That can leave one cell's modulus a fifth too high. The moduli are Voigt's averages, an upper bound. Neighbours are counted within 0.4 Å of the sum of their covalent radii but not across four-membered rings, and their means are over the atoms. The mean bond length averages each kind of bond's median. The formation energy is from the elements' crystals and molecules, with no correction. The electrons' responses are plain r²SCAN's. The spectrum is of independent electrons on a finer mesh, with the empty bands raised by HSE06's shift. Tauc's line is fitted where α is 100,000 to 400,000 per cm. The index is at 1550 nm, from that spectrum alone. The index leaves out the defects' absorption, below the Tauc gap or under 0.25 eV in r²SCAN. A nearly gapless cell's index can be a fifth from the others'.", "check_against_measurements": {"summary": "Against measurements on chalcogenide films and glasses, this method's mean error, and its root-mean-square error in a change, were: density 3% low and 4% (32 cases, and 1 with no value); Young's modulus 14% low and 20% (32 cases); index 7% high and 11% (18 cases); dielectric constant κ 4% high and 24% (8 cases, and 2 with no value); Tauc gap 22% low and 29% (27 cases). Over amorphous materials of all sorts, they were 1% high and 2% for 50 bond lengths, and 1% high and 13% for 53 coordination numbers. Between like materials the Tauc gap did no better than predicting no change. There were too few cases to judge dielectric constant κ. No formation energy or thermal conductivity was compared.", "properties": {"density": {"bar": "met", "least_change_taken_as_resolved": "10%"}, "Young's modulus": {"bar": "missed, with an error in a change of 20%, against a bar of 13% and 44% for predicting no change", "least_change_taken_as_resolved": "22%"}, "refractive index": {"bar": "missed, with an error in a change of 11%, against a bar of 3.5% and 22% for predicting no change", "least_change_taken_as_resolved": "13%"}, "mean bond length": {"bar": "missed, with an error in a change of 2.7% among films, against a bar of 2% and 22% for predicting no change", "least_change_taken_as_resolved": "4%"}, "mean coordination number": {"bar": "missed, with an error in a change of 13% (15% among films), against a bar of 10% and 69% for predicting no change", "least_change_taken_as_resolved": "17%"}}, "failed": {"Tauc gap, between like materials": "an error in a change of 29%, against a bar of 9% and 24% for predicting no change"}}, "atoms_in_the_cell": {"Sb": 30, "Te": 73}, "density_g_per_cm3": 5.881, "youngs_modulus_gpa": 21.413, "mean_coordination": 2.602, "mean_bond_length_angstrom": 2.903, "formation_energy_ev_per_atom": 0.024, "bulk_modulus_gpa": 20.572, "shear_modulus_gpa": 8.071, "failures": [], "structure_from_the_learned_potential": {"cubic_cell_side_angstrom": 15.171, "positions_angstrom": {"Sb": [[12.477, 1.415, 8.94], [4.426, 6.148, 11.871], [6.497, 9.041, 8.319], [2.497, 13.896, 0.742], [0.834, 9.772, 1.377], [6.642, 6.627, 2.706], [8.032, 1.925, 9.466], [4.825, 14.273, 9.322], [3.065, 1.906, 13.456], [1.491, 0.613, 8.437], [3.537, 8.398, 0.37], [12.771, 6.953, 0.745], [2.294, 2.198, 2.432], [13.339, 9.336, 7.994], [9.304, 9.569, 5.337], [1.928, 5.993, 2.955], [13.745, 14.965, 5.154], [1.457, 9.197, 5.523], [5.07, 10.384, 11.55], [10.299, 14.586, 12.07], [7.574, 8.674, 14.333], [1.49, 11.895, 8.954], [14.929, 3.586, 5.905], [1.503, 7.867, 9.758], [9.681, 6.175, 9.731], [13.791, 12.848, 14.748], [7.908, 4.228, 13.022], [11.462, 2.499, 2.547], [6.213, 12.799, 6.106], [9.298, 0.28, 2.722]], "Te": [[10.71, 14.101, 15.07], [8.292, 12.666, 2.942], [8.873, 0.548, 5.488], [13.318, 0.376, 2.251], [10.331, 6.668, 14.179], [4.201, 3.712, 4.188], [7.777, 9.102, 2.041], [1.589, 6.291, 14.962], [14.253, 3.995, 14.874], [7.757, 12.905, 12.11], [11.686, 9.552, 1.423], [3.244, 12.6, 11.296], [6.88, 1.554, 1.808], [1.22, 1.248, 5.376], [0.131, 3.077, 8.807], [10.927, 5.853, 2.865], [6.028, 1.171, 7.411], [5.527, 12.896, 2.686], [5.712, 3.301, 11.483], [6.158, 10.039, 5.618], [3.118, 9.73, 8.203], [12.26, 2.105, 5.872], [6.896, 7.407, 11.3], [14.919, 7.746, 3.368], [3.463, 13.347, 6.721], [9.34, 9.201, 8.152], [13.757, 14.202, 8.222], [5.71, 6.542, 14.886], [11.419, 2.837, 14.875], [5.967, 6.484, 7.116], [14.796, 10.284, 10.518], [5.56, 10.808, 14.341], [9.943, 14.988, 9.019], [8.093, 6.582, 5.246], [14.705, 3.879, 12.086], [14.13, 13.512, 11.716], [14.772, 11.188, 6.332], [12.062, 8.495, 5.298], [2.94, 8.723, 12.331], [10.113, 3.786, 11.259], [14.142, 6.461, 11.417], [11.454, 13.205, 4.071], [11.601, 12.123, 11.182], [12.127, 10.695, 13.88], [6.915, 12.41, 8.84], [0.71, 13.354, 3.297], [15.162, 7.224, 7.288], [10.413, 12.04, 6.392], [6.514, 0.31, 11.643], [8.333, 3.315, 5.134], [15.096, 3.808, 2.759], [11.624, 5.86, 6.078], [8.746, 4.973, 1.442], [2.522, 11.202, 3.499], [8.269, 12.693, 14.951], [4.637, 14.883, 14.245], [3.957, 8.266, 3.222], [14.845, 8.367, 14.204], [2.453, 5.194, 5.77], [12.933, 0.848, 12.019], [12.407, 5.999, 8.836], [8.712, 1.752, 14.194], [3.779, 3.712, 0.503], [1.356, 11.792, 14.357], [9.045, 10.115, 11.603], [10.978, 8.029, 11.761], [3.486, 5.871, 9.203], [9.446, 3.771, 7.637], [1.441, 0.323, 11.32], [3.8, 2.454, 8.529], [0.828, 0.864, 15.025], [5.137, 0.324, 3.644], [13.773, 11.399, 2.363]]}}, "structure_relaxed_by_dft": {"cubic_cell_side_angstrom": 15.413, "positions_angstrom": {"Sb": [[12.728, 1.4, 9.021], [4.492, 6.145, 12.089], [6.622, 9.205, 8.43], [2.315, 14.051, 0.689], [0.833, 9.916, 1.33], [7.055, 6.985, 2.774], [8.157, 1.924, 9.594], [4.713, 14.417, 9.758], [2.729, 1.883, 13.283], [1.613, 0.869, 8.37], [3.662, 8.445, 0.359], [13.134, 7.14, 0.624], [2.45, 2.351, 2.363], [13.636, 9.503, 8.069], [9.548, 9.765, 5.518], [2.023, 6.111, 3.131], [13.937, 15.213, 5.162], [1.539, 9.267, 5.567], [5.041, 10.351, 11.56], [10.456, 14.838, 12.126], [7.637, 8.761, 14.366], [1.472, 12.025, 9.094], [15.097, 3.629, 6.0], [1.559, 7.989, 9.941], [9.909, 6.408, 9.975], [13.647, 13.092, 15.016], [8.079, 4.291, 13.279], [11.372, 2.428, 2.579], [6.169, 13.056, 6.439], [9.192, 0.151, 2.952]], "Te": [[10.968, 14.454, 15.331], [8.406, 12.811, 3.033], [8.86, 0.557, 5.689], [13.556, 0.703, 2.308], [10.669, 6.959, 14.369], [4.308, 3.759, 4.205], [8.042, 9.452, 1.904], [1.765, 6.211, 15.259], [14.202, 4.086, 15.161], [8.025, 13.143, 12.404], [11.979, 9.722, 1.503], [3.244, 12.588, 11.541], [6.784, 1.386, 1.916], [1.172, 1.347, 5.337], [0.033, 3.174, 8.883], [11.562, 5.408, 3.037], [6.091, 1.15, 7.687], [5.594, 13.02, 2.979], [5.892, 3.426, 11.675], [6.157, 10.3, 5.851], [3.171, 9.863, 8.448], [12.455, 2.09, 5.923], [6.978, 7.39, 11.565], [15.241, 7.86, 3.518], [3.407, 13.656, 7.085], [9.482, 9.395, 8.317], [14.075, 14.517, 8.246], [5.79, 6.61, 15.163], [11.311, 2.855, 15.126], [6.111, 6.634, 7.208], [14.978, 10.334, 10.558], [5.74, 10.9, 14.3], [10.102, 15.176, 9.158], [8.284, 6.693, 5.365], [14.744, 4.024, 12.456], [14.245, 13.672, 12.055], [15.168, 11.336, 6.407], [12.172, 8.542, 5.267], [2.953, 8.743, 12.551], [10.296, 3.981, 11.454], [14.315, 6.577, 11.656], [11.648, 13.404, 4.152], [11.698, 12.302, 11.453], [12.032, 10.88, 14.224], [6.902, 12.625, 9.163], [0.904, 13.61, 3.14], [0.068, 7.382, 7.384], [10.877, 12.14, 6.51], [6.429, 0.348, 12.142], [8.365, 3.332, 5.367], [0.118, 3.923, 2.738], [11.837, 5.946, 6.179], [9.291, 5.415, 1.467], [2.678, 11.183, 3.388], [8.634, 12.921, 15.205], [4.671, 0.071, 14.306], [4.141, 8.49, 3.231], [15.091, 8.414, 14.414], [2.542, 5.152, 5.851], [13.277, 0.846, 12.047], [12.59, 6.198, 8.928], [8.72, 1.768, 14.397], [3.605, 3.861, 0.214], [1.283, 11.911, 14.61], [9.217, 10.301, 11.772], [11.28, 8.256, 11.854], [3.682, 6.073, 9.34], [9.513, 3.786, 7.857], [1.697, 0.072, 11.184], [3.895, 2.682, 8.623], [0.726, 0.793, 15.102], [5.129, 0.253, 3.84], [14.058, 11.512, 2.447]]}}, "run_times": ["melt and quench on a learned NEP in LAMMPS, and an anneal on PET-MAD-S 1.6, 6 runs (97 to 103 atoms): 599 to 1,339 s each on 4 vCPUs (AMD EPYC, Intel Xeon).", "r²SCAN+rVV10 relaxation in VASP, 6 runs (97 to 103 atoms): 1,219 to 2,333 s each on 16 vCPUs (AMD EPYC, Intel Xeon).", "a step, with no result, 4 runs: 64 to 6,261 s each on 16 vCPUs (AMD EPYC, Intel Xeon).", "r²SCAN+rVV10 elastic constants in VASP, 6 runs (97 to 103 atoms): 1,023 to 2,015 s each on 16 vCPUs (AMD EPYC, Intel Xeon).", "HSE06 levels in VASP, 4 runs (97 to 103 atoms): 208 to 339 s each on 16 vCPUs (AMD EPYC, Intel Xeon).", "r²SCAN optical spectrum in VASP, 4 runs (97 to 103 atoms): 397 to 529 s each on 16 vCPUs (AMD EPYC, Intel Xeon)."]}